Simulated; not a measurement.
{"formula": "TaFeCoZn", "space_group": "F-43m", "property": "altermagnetism and spin splitting", "method": {"name": "r²SCAN", "program": "dft", "known_error": "Its classing of a given order agreed with a second analysis for all 137 antiferromagnets in our tests, so it is as sure as the calculated order and structure."}, "notes": ["The values leave out spin–orbit coupling.", "The remaining notes are on the crystal's structure and ground state.", "r²SCAN puts the magnetic metals Cr, Fe and Co too low in energy beside many of their compounds, so one that has been made can seem unstable, most of all where that element is among its competing phases.", "r²SCAN can give a metal moments that are too large, or that the real one lacks, and can choose the wrong order."], "caution": "The crystal's structure or ground state is in some doubt; see the notes after the results.", "values": {"is_altermagnet": false, "largest_spin_moment_within_a_sphere_μB": 1.99}, "structure": {"cell": {"a": 5.935}, "sites": [["Ta", "4a", 0, 0, 0], ["Fe", "4c", 0.25, 0.25, 0.25], ["Co", "4d", 0.75, 0.75, 0.75], ["Zn", "4b", 0.5, 0.5, 0.5]], "relaxed_in": "r²SCAN", "starting_structure": "a calculated one from the Open Quantum Materials Database"}, "ground_state": {"method": "r²SCAN", "program": "dft", "energy_above_hull_meV_per_atom": 102, "magnetic_order": "antiferromagnetic"}, "notes_on_the_results": {"notes": ["In the calculated order, spins are opposed in 1/3 of the Co–Fe pairs at 2.97 Å and in 2/3 of the Co–Co pairs at 4.20 Å. The real crystal's pattern can be another.", "It isn't an altermagnet, since a translation takes one spin's atoms to the other's, which makes the two spins' bands the same at every k-point. None of the orders that were searched is one.", "The remaining notes are on the crystal's structure and ground state.", "In its magnetic order, a distortion strains the crystal by up to 2.0%, which is averaged out in the structure that is given."]}}